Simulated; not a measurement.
{"formula": "In6S7", "space_group": "P2_1/m", "property": "relaxed structure and ground state", "method": {"name": "r²SCAN0", "program": "dft", "in_general": "The crystal is relaxed with density functional theory in a plane-wave PAW code, using r²SCAN0, a hybrid of r²SCAN with a quarter of exact exchange, with spin. DFT starts from a learned potential's guess (PET-MAD or PET-OMat) where that lies near the starting structure, and from the starting structure too where the guess goes far. A few collinear magnetic orders are tried wherever a moment survives, and the relaxation keeps the starting symmetry unless such an order lowers it. All this is at 0 K, for perfectly ordered crystals, without zero-point energy, spin–orbit coupling, a Hubbard U or long-range dispersion forces. Here r²SCAN relaxes each crystal first and searches its magnetic orders. r²SCAN0 then relaxes it again on a coarser k-mesh, and its energy is corrected to the usual mesh by the change that r²SCAN shows between the two. In HSE06, where we tested it, that leaves an error of about 2 meV per atom in an insulator, and up to 20 in a metal. Where both functionals give a crystal no moments and a gap of over 0.15 eV, and r²SCAN shows that the coarser mesh displaces its structure, that is corrected in the same way.", "caveats": ["Here k is in the reciprocal axes of the conventional cell. r²SCAN0 is meant for wide gaps. In our tests, those that it put under 5 eV were 0.8 eV too wide on average."]}, "structure": {"cell": {"a": 9.127, "b": 3.888, "c": 17.358, "beta": 101.91}, "sites": [["In", "2e", 0.0228, 0.25, 0.1033], ["In", "2e", 0.0747, 0.25, 0.6255], ["In", "2e", 0.3274, 0.25, 0.9694], ["In", "2e", 0.476, 0.25, 0.7783], ["In", "2e", 0.6438, 0.25, 0.4527], ["In", "2e", 0.8178, 0.25, 0.6861], ["S", "2e", 0.1179, 0.25, 0.8503], ["S", "2e", 0.1691, 0.25, 0.4993], ["S", "2e", 0.2329, 0.25, 0.2294], ["S", "2e", 0.5366, 0.25, 0.0882], ["S", "2e", 0.56, 0.25, 0.5892], ["S", "2e", 0.7491, 0.25, 0.3239], ["S", "2e", 0.8322, 0.25, 0.9672]], "relaxed_in": "r²SCAN0", "starting_structure": "a measured one from the Crystallography Open Database", "before_relaxation": {"space_group": "P2_1/m", "cell": {"a": 9.09, "b": 3.887, "c": 17.192, "beta": 101.95}, "sites": [["In", "2e", 0.0213, 0.25, 0.1044], ["In", "2e", 0.0662, 0.25, 0.6214], ["In", "2e", 0.3281, 0.25, 0.9682], ["In", "2e", 0.4704, 0.25, 0.7747], ["In", "2e", 0.6447, 0.25, 0.4535], ["In", "2e", 0.8181, 0.25, 0.6889], ["S", "2e", 0.1174, 0.25, 0.8461], ["S", "2e", 0.1654, 0.25, 0.4947], ["S", "2e", 0.2403, 0.25, 0.2283], ["S", "2e", 0.5359, 0.25, 0.0895], ["S", "2e", 0.5562, 0.25, 0.5906], ["S", "2e", 0.7563, 0.25, 0.3257], ["S", "2e", 0.8311, 0.25, 0.9675]]}}, "values": {"volume_Å3_per_atom": 23.18, "density_g_per_cm3": 5.03, "formation_energy_eV_per_atom": -0.756, "band_gap_eV": 1.66, "least_direct_gap_eV": 1.66, "magnetic_order": "none"}, "measured": ["Measured at an unlisted temperature: a = 9.090 Å, b = 3.887 Å, c = 17.192 Å and β = 101.95° (Hogg and Duffin, Acta Crystallographica 23, 111, 1967; COD 2310405). The relaxed volume is 1.4% larger. In the measured cell, the relaxed fractional coordinates put every atom within 0.10 Å of its measured place."], "notes_on_the_results": {"notes": ["Relaxed In₆S₇: space group P2_1/m, 26 atoms in the primitive cell, 23.18 Å³ per atom, 5.03 g/cm³", "Neighbours: In1, In3 and In5 have 6 S at 2.51 to 2.79 Å [InS₆ octahedron, uneven bonds, angles 84 to 99°]. In2 and In6 have 3 S at 2.52 to 2.59 Å and 1 In at 2.76 Å [InS₃, with angles of 90, 97, 99 and 100°]. In4 has 7 S at 3.04 to 3.52 Å [1 more S at 3.73 Å]. S1 has 3 In (1 at 2.51 and 2 at 2.55 Å). S2 has 3 In (1 at 2.52 and 2 at 2.61 Å). S3 has 5 In (2 at 2.53, 1 at 2.60 and 2 at 3.32 Å). S4 and S6 have 5 In (3 at 2.51 to 2.61 and 2 at 3.04 to 3.11 Å). S5 has 5 In (4 at 2.59 to 2.69 and 1 at 3.52 Å). S7 has 5 In (1 at 2.63, 2 at 2.77 and 2 at 2.79 Å).", "Formation energy: −0.756 eV per atom, from tetragonal In (space group I4/mmm) and orthorhombic S₈ (space group Fddd).", "Magnetism: no moments.", "r²SCAN had relaxed the crystal to 23.43 Å³ per atom.", "Band gap (r²SCAN0): 1.66 eV, direct, at the zone-boundary point k = (0, 0, 0.5). On this structure r²SCAN's gap is 0.54 eV, and direct. Here k is in the reciprocal axes of the conventional cell. r²SCAN0 is meant for wide gaps. In our tests, those that it put under 5 eV were 0.8 eV too wide on average."]}, "run_times": {"this_calculation": ["The learned potential PET-MAD, first guess at the structure, which DFT may not use (26 atoms): 12 s on 4 vCPUs (Intel Xeon).", "r²SCAN single point, 2 runs (26 atoms): 10 s (16 k-points, spin-polarised) and 23 s (96 k-points) on 16 vCPUs.", "r²SCAN single point (26 atoms, 18 k-points): 11 s on 4 vCPUs (AMD EPYC).", "r²SCAN relaxation, 2 runs (26 atoms): 17 s (72 k-points, 2 steps) and 21 s (36 k-points, 8 steps) on 16 vCPUs (AMD EPYC).", "r²SCAN0 relaxation (26 atoms, 18 k-points, 8 steps): 2.4 min on 32 vCPUs (AMD EPYC).", "r²SCAN single point with band energies, 2 runs (26 atoms, 48 k-points): 16 s (bands at 18 k-points) and 46 s (bands at 81 k-points) on 16 vCPUs (Intel Xeon).", "r²SCAN0 single point (26 atoms, 30 k-points): 29 s on 32 vCPUs (AMD EPYC).", "r²SCAN0 single point with band energies (26 atoms, 30 k-points, bands at 2 k-points): 67 s on 32 vCPUs (Intel Xeon).", "Together these used 2.8 vCPU-hours."]}}